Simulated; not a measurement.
{"formula": "V2O5", "space_group": "Pmmn", "property": "point defect", "of": {"defect": "interstitial V"}, "method": {"name": "HSE06 supercell at one k-point, with the atoms held where r²SCAN+rVV10 left them after a search in PBEsol, and corrected for its size", "program": "VASP 6.6.1, with our DFT code for the band gap and the permittivities, and pydefect 0.10.1 for the correction", "known_error": "This sort of defect wasn't checked systematically, but donors' levels deeper than 0.1 eV were 0.3 eV from measured ones on average, and anion vacancies' 0.5 eV."}, "notes": ["Charges from +5 to +1 were calculated, in a supercell of 112 atoms whose images lie 11.0 Å apart. There, at one mean-value k-point, away from Γ, VASP relaxed 25 defect structures with PBEsol, and then, with r²SCAN+rVV10, the best at each charge that the defect held. A relaxation stops, often at its first step in the second functional, once it is predicted to gain under 4 meV more in the first or 8 meV in the second, and that gain is counted. One that runs out of steps may have up to 50 meV left. The size correction (after Kumagai and Oba) uses a static permittivity of 5 to 27 by axis.", "Only its likeliest places were calculated, so a lower one may have been missed. Only the nearest neighbours are listed, so longer bonds may be left out.", "In such a compound of V, HSE06's gap may be too wide as well as too narrow, and the levels' depths err with it.", "The remaining notes are on the crystal's structure and ground state.", "A real form can lie above another if it is made at high pressure or temperature. DFT can also misrank two forms, as r²SCAN puts rutile above anatase, and hcp Co above bcc.", "In our tests on thirteen oxides of pentavalent V, the gap in r²SCAN was from 13% narrower than the measured one to 30% wider, and more often wider."], "caution": "Some of these results are doubtful; see the notes after them.", "structure": {"origin_choice": 2, "cell": {"a": 3.535, "b": 11.563, "c": 4.222}, "sites": [["V", "4e", 0.25, 0.1018, 0.1119], ["O", "2a", 0.25, 0.25, 0.0065], ["O", "4e", 0.25, 0.1032, 0.4852], ["O", "4e", 0.25, 0.5687, 0.9962]], "relaxed_in": "r²SCAN+rVV10", "starting_structure": "a measured one from the Crystallography Open Database"}, "values": {"host_band_gap_eV": 3.26, "stable_charges": null, "transition_levels": [{"charges": "+5/+4", "above_valence_band_eV": null, "below_conduction_band_eV": null}, {"charges": "+4/+3", "above_valence_band_eV": null, "below_conduction_band_eV": null}, {"charges": "+3/+2", "above_valence_band_eV": null, "below_conduction_band_eV": null}, {"charges": "+2/+1", "above_valence_band_eV": null, "below_conduction_band_eV": null}, {"charges": "+1/0", "above_valence_band_eV": null, "below_conduction_band_eV": null}]}, "ground_state": {"method": "r²SCAN+rVV10", "program": "our DFT code", "energy_above_hull_meV_per_atom": 13, "magnetic_order": "none"}, "notes_on_the_results": {"notes": ["VASP then ran HSE06 on five of the defect's structures and on the perfect cell, with the atoms held. Those are the states that were stable in r²SCAN or might become so, and the hybrid hasn't tested any other charge. The valence-band top is the perfect cell's highest level, moved by r²SCAN's step from its k-point to the true top, and the gap of 3.3 eV is HSE06's by our DFT code.", "A carrier that is widely spread in r²SCAN isn't shown to be localised in the hybrid. In so small a cell its exchange with itself and the size correction then make its level too deep, so that isn't settled.", "As the Fermi level rises through the gap, the defect's charge seems to go from +5 to +4, then +3, then +2, then +1, then 0. (+5/+4) isn't settled, and came out 0.37 eV above the valence-band top and 2.90 eV below the conduction-band bottom. (+4/+3) isn't settled, and came out 0.93 eV above the valence-band top and 2.33 eV below the conduction-band bottom. (+3/+2) isn't settled, and came out 2.24 eV above the valence-band top and 1.02 eV below the conduction-band bottom. (+2/+1) isn't settled, and came out 2.85 eV above the valence-band top and 0.41 eV below the conduction-band bottom. (+1/0) isn't settled: at a charge of 0, a further electron may well be held like the one before it, but this method can't show by how much. It isn't known whether the defect can turn negative.", "Counting from the valence-band top, the study from r²SCAN+rVV10's energies, in the same gap, has (+5/+4) at 0.99 eV; (+4/+3) at 1.37 eV; (+3/+2) at 2.76 eV; (+2/+1) not settled; (+1/0) not settled. Not all of that study's levels are settled.", "At a charge of +3, with two unpaired electrons and 80% of the atoms' spin on one V, it has 7 O at 1.99 to 2.23 Å, and 4 O atoms have moved 0.6 to 0.8 Å off their sites. At a charge of +2, with three unpaired electrons and 44% of the atoms' spin on one V, it has 7 O at 1.99 to 2.24 Å, and 4 O atoms have moved 0.6 to 0.8 Å off their sites. At a charge of +4, with one unpaired electron and 79% of the atoms' spin on one V, it has 7 O at 1.94 to 2.27 Å, and 4 O atoms have moved 0.7 to 0.8 Å towards it. At a charge of +1, with two unpaired electrons, it has 7 O at 1.95 to 2.24 Å, and 4 O atoms have moved 0.7 to 0.8 Å towards it. At a charge of +5, it has 5 O at 1.76 to 2.00 Å, and 4 O atoms have moved 0.8 to 0.9 Å towards it.", "At a charge of +5, HSE06 leaves a force of 1.7 eV/Å, net of any in the perfect cell, on an atom, so that state might gain up to some tenths of an eV by relaxing.", "Where V has a partly filled d or f shell, its levels are less sure, since its structures and spins are r²SCAN's, and a hybrid too can misplace such a shell. At a charge of +1 the host's own atoms have taken moments in the hybrid, which the runs without spin lack. That can make it far too stable, so these levels and energies can't be trusted. At a charge of +5 the correction for the cell's size is 2.5 eV. It takes the charge as a point, and hasn't been tested here at so high a charge, so what rests on that state is less sure than usual.", "The remaining notes are on the crystal's structure and ground state.", "The crystal's relaxation began in space group Pmn2_1 with 14 atoms in the primitive cell, and ended within 0.03 Å of the higher symmetry of space group Pmmn.", "The crystal lies 13 meV per atom above another structure of this formula, one from our own calculations in space group P4/n."]}, "run_times": {"this_property": ["Our DFT code, r²SCAN single point, 2 runs (14 atoms): 6 s (48 k-points) and 9 s (224 k-points) on 4 vCPUs (AMD EPYC).", "Our DFT code, r²SCAN single point with band energies (14 atoms, 48 k-points, bands at 97 k-points): 7 s on 16 vCPUs (AMD EPYC).", "Our DFT code, r²SCAN single point with band energies, 3 runs (14 atoms): from 8 s (48 k-points, bands at 31 k-points) to 9 s (120 k-points, bands at 4 k-points) on 4 vCPUs (AMD EPYC), summing to 25 s.", "Our DFT code, HSE06 single point with band energies (14 atoms, 64 k-points, bands at 3 k-points): 49 s on 16 vCPUs (AMD EPYC).", "Our DFT code, r²SCAN DFPT Γ-point phonons, permittivity and Born charges with their ground state (14 atoms, 100 k-points, further k-points of its own for the field's response): 31 s on 16 vCPUs (AMD EPYC).", "pydefect, finite-size charge corrections, 36 runs: 2 to 4 s each on 4 vCPUs, summing to 1.8 min.", "Its runs, timed or not, include those on the perfect crystal, and the semilocal search for the defect's structures."]}}